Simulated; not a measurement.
{"formula": "SnHPO4", "space_group": "P2_1/c", "property": "point defect", "of": {"defect": "Cl on O's site", "site": ["O", "4e", 0.4878, 0.0805, 0.7699]}, "method": {"name": "r²SCAN+rVV10 supercell at one k-point, searched from several starting structures in PBEsol, relaxed in VASP, given its energies by single points in our DFT code, corrected for its size, and set against HSE06's band edges", "program": "VASP 6.6.1 for the supercells' structures, with our DFT code for their energies, our DFT code for the band edges and the permittivity, and pydefect 0.10.1 for the correction", "known_error": "Twenty donors' levels were 0.15 eV from measured ones on average, but the seven deeper than 0.1 eV were 0.4 off and the worst 1.4; formation energies were 0.5 eV off for Schottky and Frenkel pairs, nearly all in halides, and a like calculation of neutral oxygen vacancies was 0.8 eV off. All those tests but the oxygen vacancies' had VASP's energies for the supercells, and not our DFT code's. The cells weren't relaxed again in our DFT code, which would usually change the energies only slightly."}, "notes": ["Charges from +3 to −1 were calculated, in a supercell of 112 atoms whose images lie 10.1 Å apart. There, at one mean-value k-point, away from Γ, VASP relaxed 18 defect structures with PBEsol, and then, with r²SCAN+rVV10, the best at each charge that the defect held. A relaxation stops, often at its first step in the second functional, once it is predicted to gain under 4 meV more in the first or 8 meV in the second, and that gain is counted. One that runs out of steps may have up to 50 meV left. The size correction (after Kumagai and Oba) uses a static permittivity of 10 to 44 by axis. Of three sites it is on the one that is lowest at a charge of +1, by 0.18 and 0.32 eV in PBEsol. Its other charges were started only there, and on another site its levels may differ. Of the four sites that O has, only three were calculated.", "The remaining notes are on the crystal's structure and ground state.", "The gap in r²SCAN+rVV10 is typically 20 to 30% too narrow, by our tests."], "caution": "Some of these results are doubtful; see the notes after them.", "values": {"host_band_gap_eV": 4.45, "stable_charges": [1, -1], "transition_levels": [{"charges": "+1/-1", "above_valence_band_eV": 2.46, "below_conduction_band_eV": 1.99}], "formation_energy_with_fermi_level_at_valence_band_top_eV": {"+1": -0.63, "0": 2.61, "-1": 4.3}, "formation_energy_with_fermi_level_in_mid_gap_eV": 1.6, "growth_for_these_energies": {"chemical_potentials_from_elements_at_0_K_eV": {"Cl": -1.63, "O": -3.04}, "in_equilibrium_with": ["solid SnPO₄ (structure by analogy)", "solid SnP₂O₇ from the Materials Project", "solid Sn₂(PO₄)Cl from the Materials Project"]}}, "structure": {"cell": {"a": 4.595, "b": 13.431, "c": 5.753, "beta": 98.37}, "sites": [["Sn", "4e", 0.0609, 0.1552, 0.119], ["H", "4e", 0.4118, 0.0131, 0.7093], ["P", "4e", 0.4184, 0.6506, 0.9251], ["O", "4e", 0.186, 0.7183, 0.7864], ["O", "4e", 0.3127, 0.2135, 0.4658], ["O", "4e", 0.3039, 0.59, 0.1151], ["O", "4e", 0.4878, 0.0805, 0.7699]], "relaxed_in": "r²SCAN+rVV10", "starting_structure": "a measured one from the Crystallography Open Database"}, "ground_state": {"method": "r²SCAN+rVV10", "program": "our DFT code", "energy_above_hull_meV_per_atom": 0, "magnetic_order": "none"}, "notes_on_the_results": {"notes": ["Aligned by the mean electrostatic potential, HSE06's valence-band top lies 0.41 eV below r²SCAN+rVV10's, and its conduction-band bottom 0.34 eV above r²SCAN+rVV10's, whose gap is 3.70 eV with the supercell's settings. These values leave out spin–orbit coupling, which narrows the ground state's gap by 0.03 eV. Unless it is said below, a deep level stays put while those edges move, so its depth changes by that edge's shift.", "The formation energies and levels are from single points in our DFT code with r²SCAN+rVV10, at the same k-point, on the structures that VASP relaxed: the perfect cell's and the defect's at charges of +1, 0 and −1. The elements' energies are our DFT code's too, as the chemical potentials are. The structures, the spins and the orbitals that decide which states count are VASP's. So are r²SCAN's own gap and band edges above.", "The level (+1/−1) takes more than one electron at once (negative U), and there the charge 0 lies 0.77 eV higher.", "At a charge of +1, it has 1 H at 1.88 Å and 1 P at 2.08 Å, where O had 1 H at 1.01 Å and 1 P at 1.57 Å, and lies 0.4 Å off the site, and one H atom has moved 0.8 Å away from the defect's site. At a charge of −1, it has 2 H at 2.11 to 2.44 Å, where O had 1 H at 1.01 Å, and lies 1.2 Å off the site, and one H atom has moved 1.1 Å off its site.", "By these energies the crystal can't form from H₂ and O₂ at 1000 K and 1 bar (−0.71 eV for H and −1.10 eV for O), so the growth that needs the least of those gases is taken, whether or not it is the best.", "With the Fermi level less than 0.63 eV above the valence-band top, or less than 0.15 eV below the conduction-band bottom, its energy is below zero, so it would form until it had pushed the Fermi level back. The supercell's shape and volume were held, and the strain around this Cl reaches its images, so the formation energies may be too high or too low.", "Only the nearest neighbours are listed, so longer bonds may be left out. HSE06 often makes so wide a gap too narrow, by a few tenths of an eV or, in the widest, by over 2 eV, so levels may lie further from one edge or both than is given, and one just inside the true gap may be missed. The edges' error also passes into the formation energies of charged states, and of those with a shallow or localised carrier."]}, "run_times": {"this_property": ["Our DFT code, r²SCAN single point (28 atoms, 30 k-points): 19 s on 4 vCPUs (AMD EPYC).", "Our DFT code, r²SCAN single point (28 atoms, 112 k-points): 16 s on 16 vCPUs (AMD EPYC).", "Our DFT code, r²SCAN single point with band energies, 2 runs (28 atoms, 30 k-points): 16 s (bands at 72 k-points) and 17 s (bands at 17 k-points) on 16 vCPUs.", "Our DFT code, HSE06 single point (28 atoms, 16 k-points): 72 s on 16 vCPUs (AMD EPYC).", "Our DFT code, r²SCAN single point with band energies (28 atoms, 72 k-points, bands at 4 k-points): 16 s on 16 vCPUs (AMD EPYC).", "Our DFT code, r²SCAN DFPT Γ-point phonons, permittivity and Born charges with their ground state (28 atoms, 30 k-points, further k-points of its own for the field's response): 73 s on 16 vCPUs (AMD EPYC).", "pydefect, finite-size charge corrections, 17 runs: 2 to 4 s each on 4 vCPUs (AMD EPYC), summing to 57 s.", "Our DFT code, r²SCAN+rVV10 single point, 4 runs (112 atoms, 1 k-point): from 98 s to 4.4 min (charged cell) on 4 vCPUs (Intel Xeon), summing to 11 min.", "Our DFT code, r²SCAN+rVV10 single point with band energies (28 atoms, 72 k-points, bands at 4 k-points): 75 s on 4 vCPUs (Intel Xeon).", "Its runs, timed or not, include those on the perfect crystal, and any on an element, but not those behind its hull of competing phases."]}}